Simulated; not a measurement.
{"formula": "CaPO3F·2H2O", "space_group": "P-1", "property": "lattice thermal conductivity", "of": {"temperature_K": 600}, "method": {"name": "the phonons' Boltzmann equation with three-phonon, four-phonon and isotope scattering, and wave-like tunnelling between branches, on forces from r²SCAN+rVV10", "program": "The DFT code, phono3py 4.13 and FourPhonon 1.3, with our own scripts for the force constants", "known_error": "In our tests near 300 K, some in PBEsol, crystals that were too anharmonic for this method or had imaginary modes came out at 0.3 to 4 times the measured value."}, "notes": ["An element's sites are numbered in the order in which the structure lists them.", "Wavevectors q are in the reciprocal axes of the conventional cell.", "The remaining notes are on the crystal's structure and ground state.", "The gap in r²SCAN+rVV10 is typically 20 to 30% too narrow, by our tests."], "caution": "Some of these results are doubtful; see the notes after them.", "values": {"conductivity_W_per_m_K": null}, "structure": {"cell": {"a": 5.702, "b": 5.96, "c": 8.252, "alpha": 109.26, "beta": 92.33, "gamma": 113.85}, "sites": [["Ca", "2i", 0.0251, 0.3282, 0.1493], ["H", "2i", 0.1129, 0.8656, 0.3668], ["H", "2i", 0.1937, 0.7764, 0.5101], ["H", "2i", 0.2255, 0.2943, 0.4785], ["H", "2i", 0.394, 0.2122, 0.3395], ["P", "2i", 0.4445, 0.1494, 0.8469], ["O", "2i", 0.0804, 0.7103, 0.3949], ["O", "2i", 0.2528, 0.1493, 0.967], ["O", "2i", 0.2238, 0.2152, 0.3549], ["O", "2i", 0.2692, 0.6963, 0.0671], ["O", "2i", 0.3601, 0.8678, 0.7162], ["F", "2i", 0.4128, 0.3066, 0.7306]], "relaxed_in": "r²SCAN+rVV10", "starting_structure": "a measured one from the Crystallography Open Database"}, "ground_state": {"method": "r²SCAN+rVV10", "program": "dft", "energy_above_hull_meV_per_atom": 27, "magnetic_order": "none"}, "notes_on_the_results": {"notes": ["The conductivity isn't settled, since the calculation gives its phonons a mean width of 36.7% of their frequencies, counting none as over 100%, which is too wide for the method, whose limit is 8%. That width may be the method's error, since the crystal has stiff bonds, with phonons up to 3699 cm⁻¹, and where such bonds swing, as in a molecular ion, this method can overstate four-phonon scattering. Without four-phonon scattering, whose calculated rates are unsure once they are so high, the mean width would be 6.5%. The fitted force constants give no imaginary phonon.", "Much of the heat would pass by tunnelling between modes, which this method overestimates in a crystal of weakly bound layers, chains or molecules. The solution itself came to 1.92 W/(m K), as a mean over directions. That and the figures below may be far off, and count as no values. In our tests, crystals that were too anharmonic mostly came out at 0.4 to 0.9 times their measured conductivities, but CuI at 4 times. The force constants were fitted to the forces in 142 randomly displaced supercells, with Born charges found by perturbation theory with r²SCAN.", "By direction, the solution came to 1.78 W/(m K) along a, 1.78 along b and 2.28 along c, and its principal values are 1.65, 1.80 and 2.30. The lowest lies 28° from the normal to b and c. The lowest isn't settled, since much of it is tunnelling between modes, which this method overestimates across weakly bound layers or chains.", "The heat capacity is 3.15 MJ/(m³ K). In displacements as large as classical thermal motion's, the cubic forces are 24% of the harmonic ones. The strongest bonds set that figure, which says little of a loosely held atom. Over all the modes, most of which carry little heat, the phonons' widths are on average 36.7% of their frequencies, and would be 6.5% without four-phonon scattering. Four-phonon collisions make 51% of the scattering of those that carry the heat.", "Half of the heat is carried by phonons below 54 cm⁻¹, and nine tenths below 247, in a spectrum that reaches 3699 and whose widest gap runs from 1664 to 3219. Half is carried by free paths of over 3.0 nm, in modes that hold 0.62% of the heat capacity. Half is carried by phonons that are faster than 2.7 km/s, and half by those that live longer than 1.1 ps. These medians follow whichever modes still carry the heat, so more scattering can raise them.", "By frequency, in steps of 200 cm⁻¹ from zero, the shares of the heat are 87, 6, 1, 0, 0 and 4%, with 2% above 1200. By branch, counted from the lowest at each wavevector, the first 6 carry 29, 27, 18, 1, 1 and 1%, and the other 66 together 23%.", "These are the 8 modes with the largest shares of the heat on this mesh of 245 wavevectors, each with its number of equivalent wavevectors, its frequency, speed and lifetime, and their joint share: branch 2 at q = (0, 1/7, 0), ×2, 28 cm⁻¹, 3.0 km/s, 4.9 ps, 3.0%; branch 1 at q = (1/7, 0, 0), ×2, 29 cm⁻¹, 3.3 km/s, 3.8 ps, 2.9%; branch 3 at q = (1/7, 0, 0), ×2, 58 cm⁻¹, 5.8 km/s, 1.2 ps, 2.9%; branch 2 at q = (0, 1/7, −1/5), ×2, 36 cm⁻¹, 3.7 km/s, 3.0 ps, 2.9%; branch 3 at q = (0, 0, 1/5), ×2, 46 cm⁻¹, 4.9 km/s, 1.7 ps, 2.7%; branch 3 at q = (0, 1/7, 0), ×2, 50 cm⁻¹, 5.0 km/s, 1.6 ps, 2.6%; branch 3 at q = (1/7, −1/7, 0), ×2, 50 cm⁻¹, 5.2 km/s, 1.3 ps, 2.5%; branch 1 at q = (0, 1/7, −1/5), ×2, 29 cm⁻¹, 3.4 km/s, 2.7 ps, 2.2%. The modes nearest Γ also stand for the longer waves that the mesh misses, so their shares, and those of the lowest frequencies, depend on the mesh. The four-phonon rates are sampled at random, so the lifetime and share of a mode that is scattered mostly that way can be far off.", "It would be 28% higher without four-phonon scattering, the same with one isotope of each element, and the same by relaxation times. Tunnelling between modes gives 81% of it, or 1.5 W/(m K), which is left out of the shares of the heat above. Our own correction for the longest sound waves, which phono3py's mesh samples poorly, gives 4% of the conductivity. In grains of 100 nm, whose walls scatter every phonon, it is 1.90 W/(m K), or 99% as much. That includes 1.5 W/(m K) of tunnelling, which was calculated again with the walls' scattering added to the modes' widths. Of the heat in those grains, tunnelling aside, half is carried below 56 cm⁻¹ and nine tenths below 260, and the lowest three branches carry 72%. Tunnelling isn't calculated again for the mean values without four-phonon scattering and with one isotope of each element, but is held at 1.5 W/(m K).", "By the fitted force constants, the lowest optical mode at Γ is 87 cm⁻¹, with 50% of its kinetic energy on O (19% on O2 and 13% on O1) and 38% on F; and the lowest mode of the waves that double the cell, at q = (0, 0, 1/2), is 36 cm⁻¹, moving the atoms mostly along b, with 44% of its kinetic energy on O (10% on O2), 25% on Ca, 19% on P and 11% on F. Under 40 cm⁻¹ the fit can be off by tens of cm⁻¹, and can hide a weak instability. A mode can be low because its atoms are heavy, so these shares needn't show which atom is held most loosely.", "At 600 K its phonons are strongly damped. Heat then also shifts their frequencies, which is left out, and can change the value by a third or more. The widths and the four-phonon share may be too high, and the conductivity too low, since the crystal has stiff bonds, with phonons up to 3699 cm⁻¹, and where such bonds swing, as in a molecular ion, this method can overstate four-phonon scattering. Hydrogen's zero-point motion is large, and its effect on the force constants is left out. In our test, r²SCAN gave LiH 1.5 times its measured conductivity, and NaH 3 times a pressed pellet's.", "A separate calculation of its harmonic spectrum, by frozen waves, found no imaginary mode at its own wavevectors.", "The remaining notes are on the crystal's structure and ground state.", "Its volume ends 5% smaller than in the measured structure from which it began. The calculation leaves out thermal and zero-point expansion."]}, "run_times": {"this_property": ["Drawing of randomly displaced supercells: 4 s on 4 vCPUs (AMD EPYC).", "r²SCAN+rVV10 single point, 146 runs: from 6 s (72 atoms, 4 k-points) to 19 s (120 atoms, 6 k-points) on 16 vCPUs (AMD EPYC), summing to 26 min.", "r²SCAN DFPT permittivity and Born charges with their ground state (24 atoms, 48 k-points, further k-points of its own for the field's response): 16 s on 16 vCPUs (AMD EPYC).", "phono3py and FourPhonon, phonon Boltzmann transport with three-phonon scattering and randomly sampled four-phonon processes, after a fit of force constants to given forces (24 atoms, 245 three-phonon q-points): 22 min on 16 vCPUs (AMD EPYC).", "Together these used 13 vCPU-hours."]}}